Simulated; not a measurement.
{"step": "CH2NH2* → CHNH2* + H*", "face": "θ-CuAl₂(001)", "about": "Part of a network of reactions for the thermal atomic layer deposition of CuAl2 on itself. The slab was cut from the crystal at rev-vdW-DF2's lattice (a = 6.044, c = 4.870 Å), and is 7.1 Å thick, with its lowest 55% of atoms held and Al outermost. In rev-vdW-DF2 it had the lowest surface energy of 29 endings of 9 low-index faces that aren't polar, each in its smallest cell, at chemical potentials midway between those of the film's equilibria with its two neighbouring solids. In rev-vdW-DF2's tests of this slab with Cl, CO and an adatom, a finer k-mesh than the energies' moved an energy of adsorption by up to 0.07 eV (5.8%), a wider cell (where the site was the same) by 0.02 eV (1.8%), and more held layers by 0.10 eV (8.0%), where the percentages are of those energies' mean size. The film is taken to be this form of the crystal, though it may grow in another, or be amorphous.", "method": "Plane-wave PAW DFT in our DFT code. rev-vdW-DF2 made the structures and vibrations, from starts that learned potentials proposed, and r²SCAN+rVV10, optB88-vdW and RPBE are single points on those structures. optB88-vdW is close kin to rev-vdW-DF2, so their agreement shows little, and RPBE has no dispersion, so it binds large fragments too weakly. A star marks what is adsorbed. Each fragment is alone in its cell on a clean face, where a film that grows is crowded and rough. Energies are electronic, with no zero-point energy unless they say so. The slab is Al64Cu24, with its lowest 48 atoms held, in a cell of 1.46 nm² by 22.5 Å, with a dipole correction. Its k-mesh is 3×3 for structures and 3×3 for energies, which are extrapolated from a Gaussian smearing of 0.2 eV. Each energy had a search for lower electronic states. rev-vdW-DF2's also tested for a magnet, and the other methods have spin only where it found one. Wavenumbers are with the slab held still, so by the reduced mass the stretch of a bond to one of its atoms is too low, by up to about half where that atom is much the lighter. Reactants and products are each at their lowest found, and apart, from runs that aren't among those timed here. Atoms count as bonded within 1.22 times the sum of their covalent radii plus 0.1 Å, and hollows of different stacking aren't told apart.", "search": "The learned potential PET-MAD began 18 scans and 40 guesses with the bonds half made, and refined the lowest, which it also tried at 24 other places. Another learned potential climbed from 32 copies of the lowest tops. DFT tried 2 of the lowest paths, and a lower one may exist. Moves between sites and conformers are taken to be faster than the step. One calculator jumped between all these structures, which is the likely cause of any warning on its trajectory's energy.", "known_errors": ["Against 15 barriers of small molecules on Ru, Rh, Ir and NiAl, derived from measurements (three are those of functionals that match molecular beams, one of them RPBE), the mean absolute error was 0.41 eV (46% of the mean size) in rev-vdW-DF2, 0.50 (55%) in r²SCAN+rVV10, 0.35 (39%) in optB88-vdW and 0.16 (18%) in RPBE. On average rev-vdW-DF2 put the 7 from the gas 0.56 eV (77%) too low, the 5 splittings on the surface 0.29 eV (31%) too low and the 3 recombinations 0.28 eV (22%) too high. In rev-vdW-DF2, 29 differences between them of over 0.2 eV (0.87 on average) were 58% off, and 86% had the right sign. So rev-vdW-DF2 missed our pass mark (0.2 eV and 25%, with differences under 50% off and 85% right in sign). RPBE met it. Trends between faces are barely tested. No measured case had a halogen, a precursor or a large ligand, or was on Mo or a silicide.", "A random 162 steps were searched again on PET-MAD alone, about three times as hard and from another seed. In rev-vdW-DF2 its top was over 0.1 eV lower (about 14% of a typical barrier) in 24, and that much higher in 11. Only 10 of the lower ones were converged saddles that lead to the products, and those were at most 0.5 eV lower.", "As a test of the program alone, VASP made r²SCAN+rVV10 single points on the same structures for 1099 steps of smaller fragments without spin. Its barriers differed from our DFT code's by a mean 0.004 eV (0.6% of their mean size), and by at most 0.03."], "outcome": "The top is a saddle that was converged on DFT's forces, with a negative curvature along its mode. DFT relaxations from its two sides gave the structures before and after it. Those could stop at 0.05 eV/Å, so either may be a shelf and no true minimum.", "top_above_the_reactants_eV": {"rev-vdW-DF2": 1.45, "r²SCAN+rVV10": 1.39, "optB88-vdW": 1.5, "RPBE": 1.6, "range": "0.21 eV, 14% of their mean size (0.11 eV without RPBE)"}, "reaction_energy_eV": {"rev-vdW-DF2": -0.07, "r²SCAN+rVV10": -0.18, "optB88-vdW": -0.11, "RPBE": 0.04, "range": "0.22 eV, of values near zero (0.11 eV without RPBE)", "signs": "differ, but only by RPBE's"}, "rates": {"about": "By transition-state theory, at kT/h over the highest in free energy of the top and the two sides, with no tunnelling, diffusion or count of equivalent paths. Where two fragments meet, a constant is per site, and is to be multiplied by both coverages. The adsorbate's atoms vibrate harmonically on a rigid slab, with imaginary modes and those under 50 cm⁻¹ raised to that, which understates the entropy of what is loosely bound.", "°C": [200, 300, 400], "forward": {"rev-vdW-DF2_zero_point_change_to_the_top_eV": -0.18, "rev-vdW-DF2_prefactor_over_the_top_at_300_°C_per_s": "5.4e+12", "log10_rate_constant_per_s": {"rev-vdW-DF2": [-0.9, 1.6, 3.3], "r²SCAN+rVV10": [-0.2, 2.1, 3.7], "optB88-vdW": [-1.4, 1.1, 2.9], "RPBE": [-2.5, 0.2, 2.1], "range": [2.3, 1.9, 1.6], "range_without_RPBE": [1.2, 1.0, 0.8]}}, "backward": {"rev-vdW-DF2_zero_point_change_to_the_top_eV": -0.04, "rev-vdW-DF2_prefactor_over_the_top_at_300_°C_per_s": "1.1e+13", "log10_rate_constant_per_s": {"rev-vdW-DF2": [-2.8, 0.0, 2.0], "r²SCAN+rVV10": [-3.3, -0.4, 1.6], "optB88-vdW": [-3.8, -0.8, 1.3], "RPBE": [-3.3, -0.4, 1.6], "range": [1.0, 0.8, 0.7], "range_without_RPBE": [1.0, 0.8, 0.7]}}}, "in_rev-vdW-DF2": {"apart": {"CH2NH2*": "C to 1 Al; N to 1 Al", "CHNH2*": "C to 2 Al; N to 1 Al", "H*": "H to 1 Al"}, "along_the_path": {"before": {"eV_against_the_top_on_the_structures_mesh": -1.41, "parting_C1–H3_Å": 1.1, "bonded": "C to 1 Al; N to 1 Al"}, "top": {"eV_against_the_top_on_the_structures_mesh": 0.0, "parting_C1–H3_Å": 1.62, "bonded": "C to 2 Al; H to 1 Al; N to 1 Al"}, "after": {"eV_against_the_top_on_the_structures_mesh": -1.18, "parting_C1–H3_Å": 2.82, "bonded": "C to 2 Al; H to 1 Al; N to 1 Al"}}, "at_the_top": {"bonds_to_the_slab_Å": {"C1–Al(s)": [2.04, 2.18], "H3–Al(s)": [1.7], "N4–Al(s)": [2.05]}, "own_bonds_Å": {"C1–H2": 1.1, "C1–N4": 1.5, "N4–H5": 1.03, "N4–H6": 1.03}, "bader_charge_e": -1.49, "bader_charges_e": {"C1": -0.69, "H2": 0.04, "H3": -0.39, "N4": -1.19, "H5": 0.36, "H6": 0.38}, "work_function_eV": {"clean": 4.06, "with_it": 3.63}, "largest_move_of_a_slab_atom_Å": 0.26, "wavenumbers_cm-1": "1168i 158 226 262 359 481 589 664 916 926 1018 1129 1208 1466 1528 2966 3220 3359", "structure_Å": "C1 0.00 0.00 1.49; H2 0.59 0.35 2.35; H3 -0.98 1.26 1.75; N4 -1.03 -1.02 1.87; H5 -1.75 -0.60 2.48; H6 -0.59 -1.79 2.40; Al(s) 1.17 -0.68 -0.04; Al(s) -0.90 1.38 0.06; Al(s) -1.85 -1.77 0.15"}}, "run_times": ["a search for a fragment's poses with the learned potential PET-MAD (94 atoms): 136 s on 16 vCPUs (AMD EPYC).", "a search for a step's saddles with the learned potential PET-MAD (94 atoms): 899 s on 16 vCPUs (AMD EPYC).", "rev-vdW-DF2 search for a saddle and its ends in our DFT code, with the learned potential PET-MAD choosing the steps (94 atoms): 979 s on 16 vCPUs (AMD EPYC).", "rev-vdW-DF2 relaxation of a slab in our DFT code (88 atoms): 45 s on 16 vCPUs (AMD EPYC).", "rev-vdW-DF2 single point on a slab in our DFT code, with a search for lower electronic states, 3 runs (88 to 94 atoms): 23 to 264 s each on 16 vCPUs (AMD EPYC).", "r²SCAN+rVV10 single point on a slab in our DFT code, with a search for lower electronic states, 2 runs (88 to 94 atoms): 96 to 144 s each on 16 vCPUs (AMD EPYC).", "optB88-vdW single point on a slab in our DFT code, with a search for lower electronic states, 2 runs (88 to 94 atoms): 29 to 69 s each on 16 vCPUs (AMD EPYC).", "RPBE single point on a slab in our DFT code, with a search for lower electronic states, 2 runs (88 to 94 atoms): 28 to 44 s each on 16 vCPUs (AMD EPYC).", "searches for saddles and their ends with a learned potential, and not DFT (94 atoms): 17 s on one shared H100.", "rev-vdW-DF2 force constants of an adsorbate by finite differences in our DFT code (94 atoms): 1,012 s on 16 vCPUs (AMD EPYC)."]}